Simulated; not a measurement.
{"formula": "Li2ScSbSe4", "space_group": "P2/m", "property": "Mössbauer parameters", "of": {"nucleus": "121Sb"}, "method": {"name": "r²SCAN", "program": "dft", "known_error": "In our tests its isomer shifts missed 16 measured ones by 0.5 mm/s on average, and its quadrupole couplings missed 83 measured ones of various elements, three of them Sb's, by 10% in the median."}, "notes": ["The parameters are for atoms at rest. Velocities are for the γ ray of 37.13 keV. The coupling is eQVzz, for the ground level's tabulated quadrupole moment Q of −543 mb (Stone, IAEA, INDC(NDS)-0833, 2021).", "The isomer shift is against InSb, from the density at the nucleus by a straight line that is fitted to the measured shifts of 16 sites. In our tests that line put InSb itself at +0.47 mm/s, and not at zero. How well it ranks similar crystals hasn't been tested.", "Spin–orbit coupling is left out, which can move the gradients at and beside Sb. In our tests it moved some heavy elements' by next to nothing, and Bi's in Bi₂Se₃ by over half.", "The remaining notes are on the crystal's structure and ground state.", "The gap in r²SCAN is typically 20 to 30% too narrow, by our tests."], "structure": {"cell": {"a": 6.847, "b": 3.946, "c": 6.925, "beta": 109.7}, "sites": [["Li", "1a", 0, 0, 0], ["Li", "1f", 0, 0.5, 0.5], ["Sc", "1e", 0.5, 0.5, 0], ["Sb", "1g", 0.5, 0, 0.5], ["Se", "2m", 0.2582, 0, 0.761], ["Se", "2n", 0.2493, 0.5, 0.2355]], "relaxed_in": "r²SCAN", "starting_structure": "a calculated one from the Alexandria database"}, "values": {"sites": {"Sb": {"isomer_shift_mm_per_s": -8.25, "quadrupole_coupling_mm_per_s": -0.82, "Vzz_1e21_V_per_m2": 1.88, "asymmetry": 0.02, "Vzz_axis": "at 57° to its shortest bond (to Se)"}}}, "ground_state": {"method": "r²SCAN", "program": "dft", "energy_above_hull_meV_per_atom": 18, "magnetic_order": "none"}, "notes_on_the_results": {"notes": ["By Löwdin's projections, Sb's valence shell holds 1.94 s and 2.35 p electrons, of which the p orbital along the axis of Vzz holds 0.77 electrons, and the two across it 0.79 each on average. These counts move charge from anions to cations, so they compare only between sites with like neighbours, and to about 0.03 electron. In our tests an imbalance of under 0.2 electron followed the gradient poorly. In a few test crystals an s electron was worth about −19 mm/s of shift, and a p electron +1."]}, "run_times": {"this_property": ["r²SCAN single point with electric field gradients (8 atoms, 240 k-points): 24 s on 4 vCPUs (Intel Xeon).", "r²SCAN single point (8 atoms, 240 k-points): 13 s on 4 vCPUs (AMD EPYC).", "Together these used 2.5 vCPU-minutes."]}}